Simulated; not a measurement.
{"formula": "PtIn2Bi2Se2", "space_group": "C2/m", "property": "electric field gradients and quadrupole couplings", "method": {"name": "r²SCAN+rVV10", "program": "dft", "known_error": "In our tests on 74 crystals, 83 quadrupole couplings of various elements lay typically 10% from the measured ones, and within 25% four times in five, though small ones can be far off."}, "notes": ["The gradients are for atoms at rest. Vzz is the tensor's principal value of largest size. A coupling is the size of eQVzz/h, for the isotope's tabulated quadrupole moment Q (Stone, IAEA, INDC(NDS)-0833, 2021, and for Bi arXiv:2503.19488). The gradients are calculated with harder PAW data than usual, which can change the gradients at elements other than Bi by about a tenth.", "Spin–orbit coupling is left out, which can move the gradients at and beside Pt, In and Bi. In our tests it moved some heavy elements' by next to nothing, and Bi's in Bi₂Se₃ by over half."], "caution": "Some of these results are doubtful; see the notes after them.", "structure": {"cell": {"a": 15.727, "b": 3.94, "c": 6.306, "beta": 108.33}, "sites": [["Pt", "2a", 0, 0, 0], ["In", "4i", 0.1633, 0, 0.2849], ["Bi", "4i", 0.4476, 0, 0.2427], ["Se", "4i", 0.2223, 0, 0.735]], "relaxed_in": "r²SCAN+rVV10", "starting_structure": "a calculated one from the Alexandria database"}, "values": {"sites": {"Pt": {"Vzz_1e21_V_per_m2": null}, "In": {"Vzz_1e21_V_per_m2": -17.4, "asymmetry": 0.04, "isotope": "115In", "quadrupole_coupling_size_MHz": 326, "highest_NQR_line_MHz": 54.3}, "Bi": {"Vzz_1e21_V_per_m2": -36.6, "asymmetry": 0.82, "Vzz_axis": "along c", "isotope": "209Bi", "quadrupole_coupling_size_MHz": 374, "highest_NQR_line_MHz": 58.7}, "Se": {"Vzz_1e21_V_per_m2": 6.82, "asymmetry": 0.85}}}, "ground_state": {"method": "r²SCAN+rVV10", "program": "dft", "energy_above_hull_meV_per_atom": 60, "magnetic_order": "none"}, "notes_on_the_results": {"notes": ["In 10²¹ V/m², Vzz comes out as −19.1 (asymmetry 0.84) at Pt. That isn't given as a value, since it's what is left of large parts that cancel, on which our codes have disagreed.", "By Löwdin's projections, Bi's p orbital along the axis of Vzz holds 1.06 electrons, and the two across it 0.94 each on average. These counts move charge from anions to cations, so they compare only between sites with like neighbours, and to about 0.03 electron. In our tests an imbalance of under 0.2 electron followed the gradient poorly.", "At In and Se, a coarser mesh of k-points may change the gradient by up to a quarter, or by 0.04 × 10²¹ V/m² where it is small.", "Where the asymmetry is near 1, Vzz's sign and axis say little.", "The remaining notes are on the crystal's structure and ground state.", "Spin–orbit coupling takes the ground state's density of states at the Fermi level from 0.34 to 0.42 per eV per atom."]}, "run_times": {"this_property": ["r²SCAN+rVV10 single point with electric field gradients, 2 runs (7 atoms, 800 eV cutoff): 47 s (1,080 k-points) and 81 s (2,496 k-points) on 16 vCPUs (AMD EPYC).", "r²SCAN+rVV10 single point (7 atoms, 512 k-points): 13 s on 16 vCPUs (AMD EPYC).", "Together these used 38 vCPU-minutes."]}}